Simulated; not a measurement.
{"formula": "CuCrO2", "space_group": "P6_3/mmc", "property": "electronic permittivity and Born charges", "method": {"name": "HSE06 perturbation theory, with the ions held, on the structure from r²SCAN+U (U = 1 eV on Cr), in its magnetic order and averaged over that order's domains", "program": "dft", "known_error": "In our tests of HSE06 on 15 magnetic insulators, beside four in which it gave no value or didn't finish, the electronic permittivity was typically 6% from the measured one, and no crystal's mean error was much over 10%, except in two compounds of Eu, whose values were 20 and 51% too high."}, "notes": ["The indices and the reflectance, at normal incidence, hold well below the gap and above the vibrations, and the polarisability is by Clausius and Mossotti's relation. A single permittivity is a mean over directions, and the single index and the reflectance follow from the mean electronic permittivity. The principal indices are listed lowest first, and the birefringence is their spread.", "Tensors have x along a and y in the plane of a and b, and a Born tensor is that of the atom at its site's listed position, with a row for each direction of the field.", "The structure's stability wasn't tested in HSE06.", "The remaining notes are on the crystal's structure and ground state.", "In our tests on oxides, the gap in r²SCAN with a U missed measured ones by 0.5 eV on average, and was about as often too wide as too narrow.", "r²SCAN+U can choose the wrong magnetic order, or give one to a crystal that really has none."], "caution": "Some of these results are doubtful; see the notes after them.", "values": {"electronic_permittivity": 5.61, "refractive_index": 2.37, "principal_refractive_indices": [2.184, 2.456, 2.456], "birefringence": 0.272, "reflectance_below_the_gap": 0.165, "electronic_polarisability_Å3_per_formula_unit": 6.3, "electronic_permittivity_tensor": [[6.03, 0, 0], [0, 6.03, 0], [0, 0, 4.77]], "born_charges_e": [{"site": "Cu", "mean": 0.9, "tensor": [[0.59, 0, 0], [0, 0.59, 0], [0, 0, 1.53]]}, {"site": "Cr", "mean": 3.12, "tensor": [[3.64, 0, 0], [0, 3.64, 0], [0, 0, 2.08]]}, {"site": "O", "mean": -2.01, "tensor": [[-2.11, 0, 0], [0, -2.11, 0], [0, 0, -1.8]]}]}, "structure": {"cell": {"a": 2.972, "c": 11.398}, "sites": [["Cu", "2c", "1/3", "2/3", 0.25], ["Cr", "2a", 0, 0, 0], ["O", "4f", "1/3", "2/3", 0.0888]], "relaxed_in": "r²SCAN+U (U = 1 eV on Cr)", "starting_structure": "a measured one from the Crystallography Open Database"}, "ground_state": {"method": "r²SCAN+U", "program": "dft", "energy_above_hull_meV_per_atom": 0, "magnetic_order": "antiferromagnetic"}, "notes_on_the_results": {"notes": ["The field's k-mesh was a little too coarse. So HSE06's response is corrected by half of the change that PBEsol+U shows from that mesh to a converged one, since HSE06's electronic permittivity changed by about that share in our tests. Uncorrected, the mean electronic permittivity is 5.57.", "The remaining notes are on the crystal's structure and ground state.", "In its magnetic order, a distortion strains the crystal by up to 0.3% and shifts atoms by up to 0.02 Å, which is averaged out in the structure that is given."]}, "run_times": {"this_property": ["HSE06 single point (32 atoms, 18 k-points, spin-polarised): 84 s on 16 vCPUs (AMD EPYC).", "HSE06 DFPT permittivity and Born charges with their ground state (32 atoms, 18 k-points, spin-polarised): 45 min on 32 vCPUs (AMD EPYC).", "PBEsol+U single point (32 atoms, 24 k-points, spin-polarised): 31 s on 4 vCPUs (AMD EPYC).", "PBEsol+U single point (32 atoms, 120 k-points, spin-polarised): 20 s on 16 vCPUs (AMD EPYC).", "PBEsol+U single point with band energies, 4 runs (32 atoms, 120 k-points, spin-polarised): from 22 s (bands at 10 k-points) to 36 s (bands at 73 k-points) on 16 vCPUs (AMD EPYC), summing to 2.1 min.", "PBEsol+U DFPT permittivity and Born charges with their ground state, 2 runs (32 atoms, spin-polarised): 5.6 min (18 k-points) and 10 min (48 k-points, 192-point k-mesh for the field's response in a reduced basis) on 16 vCPUs (AMD EPYC).", "Together these used 29 vCPU-hours."]}}